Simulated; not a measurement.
{"formula": "Nb2Co2InSb", "space_group": "I-42d", "property": "Seebeck coefficient against doping and temperature", "of": {"carriers": "holes"}, "method": {"name": "Boltzmann equation at a constant relaxation time, on HSE06's bands with spin–orbit coupling, as our own script fitted them to its levels and r²SCAN's", "program": "The DFT code and BoltzTraP2 26.3.1", "known_error": "In our tests on 16 doped crystals with gaps under 1 eV in r²SCAN, it missed 66 measured coefficients by 20 μV/K in the median, and nine in ten by under 70."}, "notes": ["BoltzTraP2 interpolated the bands from 100 k-points that symmetry leaves distinct, and misses further points near the edges by about 3 meV.", "In an intermetallic compound of a transition metal, HSE06 can make the gap far too wide.", "Each mass is that of one parabolic band with as many holes and the same conductivity or Seebeck coefficient. Those are of the holes alone, and count the undoped crystal's own among them.", "The values without an axis are for grains of all orientations side by side.", "While one sign of carrier conducts, the coefficient depends on how the relaxation time changes with energy, and not on its length. The second set of values has scattering in proportion to the density of states, which in doped crystals missed measurements by more, nearly always falling short, and sometimes had the wrong sign.", "Doping only moves the Fermi level in the static crystal's bands, which is crude at 10²¹ per cm³. Phonon drag and polarons are left out, and whether the crystal can be so doped or so heated isn't calculated.", "The remaining notes are on the crystal's structure and ground state.", "In an intermetallic compound, boride, carbide or silicide of a transition metal, the gap in r²SCAN can be too wide as well as too narrow."], "caution": "Some of these results are doubtful; see the notes after them.", "structure": {"cell": {"a": 5.924, "c": 11.856}, "sites": [["Nb", "8c", 0, 0, 0.2473], ["Co", "8d", 0.2622, 0.25, 0.125], ["In", "4a", 0, 0, 0], ["Sb", "4b", 0, 0, 0.5]], "relaxed_in": "r²SCAN", "starting_structure": "a calculated one from the Open Quantum Materials Database"}, "values": {"net_doping_per_cm3": [1e+18, 1e+19, 1e+20, 1e+21], "seebeck_coefficient_microvolt_per_K": {"300 K": [414, 226, 103, 40], "600 K": [550, 356, 191, 76], "900 K": [451, 438, 256, 112]}, "seebeck_coefficient_with_scattering_by_density_of_states_microvolt_per_K": {"300 K": [344, 158, 25, 11], "600 K": [446, 251, 85, 10], "900 K": [460, 324, 144, 23]}, "seebeck_coefficient_by_axis_microvolt_per_K": {"a": {"300 K": [414, 226, 104, 41], "600 K": [552, 358, 193, 75], "900 K": [492, 439, 257, 109]}, "c": {"300 K": [411, 222, 90, 22], "600 K": [528, 334, 165, 90], "900 K": [98, 417, 249, 156]}}, "conductivity_over_relaxation_time_1e18_per_ohm_m_s": {"300 K": [0.061, 0.6, 5.0, 35], "600 K": [0.05, 0.5, 4.5, 31], "900 K": [0.055, 0.39, 3.6, 25]}, "conductivity_over_relaxation_time_by_axis_1e18_per_ohm_m_s": {"a": {"300 K": [0.084, 0.81, 6.8, 50], "600 K": [0.069, 0.68, 6.2, 44], "900 K": [0.074, 0.54, 5.1, 35]}, "c": {"300 K": [0.017, 0.16, 1.3, 4.8], "600 K": [0.013, 0.12, 1.0, 5.1], "900 K": [0.017, 0.09, 0.8, 5.0]}}, "undoped_seebeck_coefficient_microvolt_per_K": {"600 K": 234, "900 K": 112}, "undoped_seebeck_coefficient_with_scattering_by_density_of_states_microvolt_per_K": {"600 K": 620, "900 K": 385}, "undoped_seebeck_coefficient_by_axis_microvolt_per_K": {"a": {"600 K": 364, "900 K": 214}, "c": {"600 K": -413, "900 K": -383}}, "undoped_conductivity_over_relaxation_time_1e18_per_ohm_m_s": {"600 K": 0.001, "900 K": 0.036}, "undoped_conductivity_over_relaxation_time_by_axis_1e18_per_ohm_m_s": {"a": {"600 K": 0.0013, "900 K": 0.045}, "c": {"600 K": 0.0005, "900 K": 0.019}}, "undoped_carriers_of_each_sign_per_cm3": {"600 K": 1.3e+16, "900 K": 5.6e+17}, "fermi_level_below_the_valence_band_top_eV": {"300 K": [-0.06, 0.01, 0.12, 0.32], "600 K": [-0.19, -0.06, 0.08, 0.3], "900 K": [-0.34, -0.17, 0.02, 0.26]}, "conductivity_mass_in_electron_masses": {"300 K": [0.46, 0.47, 0.57, 0.81], "600 K": [0.56, 0.57, 0.63, 0.91], "900 K": [0.72, 0.72, 0.77, 1.1]}, "seebeck_mass_in_electron_masses": {"300 K": [0.54, 0.56, 0.8, 1.3], "600 K": [0.77, 0.79, 0.95, 1.3], "900 K": [1.0, 1.0, 1.1, 1.4]}, "highest_power_factor_over_relaxation_time_1e10_W_per_m_K2_s": {"300 K": 7.3, "600 K": 21, "900 K": 34}, "doping_at_that_power_factor_per_cm3": {"300 K": 5e+20, "600 K": 4e+20, "900 K": 5e+20}, "seebeck_coefficient_at_that_power_factor_microvolt_per_K": {"300 K": 60, "600 K": 115, "900 K": 146}, "with_a_coefficient_of_at_least_100_microvolt_per_K": {"highest_power_factor_over_relaxation_time_1e10_W_per_m_K2_s": {"300 K": 5.4}, "doping_at_that_power_factor_per_cm3": {"300 K": 1e+20}, "seebeck_coefficient_at_that_power_factor_microvolt_per_K": {"300 K": 101}}, "gap_of_these_bands_eV": 0.89}, "ground_state": {"method": "r²SCAN", "program": "dft", "energy_above_hull_meV_per_atom": 0, "magnetic_order": "none"}, "notes_on_the_results": {"notes": ["The bands are r²SCAN's, corrected by a fit to HSE06's own levels at 35 k-points. Near the edges the fit misses a point that is left out of it by about 8 meV, on average.", "The bands have a gap of 0.89 eV, against a gap of 0.76 eV in r²SCAN with spin–orbit coupling. HSE06 was made self-consistent on a thin k-mesh, which can widen a narrow gap by about 0.05 eV.", "Within 0.3 eV of their top, the valence bands have maxima at Γ (one valley) and at Γ (one valley, 0.12 eV lower).", "The undoped crystal's own electrons and holes change the coefficient by 10 μV/K or more up to 10¹⁸ per cm³ at 900 K, and the second set's often at heavier doping and lower temperature too. Those values hang on the gap, and on giving electrons and holes the same relaxation time.", "The undoped values hang on the gap, and the coefficient above all on the assumption that electrons and holes have the same relaxation time. At 600 K they hold only for a perfect crystal, since a real one's defects can outnumber so few carriers. At 300 K the gap is too wide for the sums to give them.", "The highest power factor is sought among the dopings of 10¹⁷ to 10²¹ per cm³ that give the coefficient the carriers' own sign, and leave the Fermi level within 0.5 eV of the gap. At 300 K its coefficient is under 100 μV/K in size, so the carriers' own conduction of heat would leave a poor thermoelectric."]}, "run_times": {"this_property": ["r²SCAN+SOC single point with band energies, 4 runs (12 atoms, 5×5×5 k-mesh): from 19 s (bands at 5 k-points) to 56 s (bands at 73 k-points) on 16 vCPUs (AMD EPYC), summing to 2.3 min.", "Gaussian-process model of a hybrid's correction to the bands, 3 runs: 2 to 3 s each on 4 vCPUs (AMD EPYC), summing to 7 s.", "HSE06+SOC single point with band energies, 2 runs (12 atoms, 16 k-points, light settings): 3.3 min (bands at 12 k-points) and 5.1 min (bands at 18 k-points) on 16 vCPUs (AMD EPYC).", "BoltzTraP2, band interpolation and Boltzmann transport (12 atoms, 32 bands, 100 irreducible k-points): 12 s on 4 vCPUs (AMD EPYC).", "BoltzTraP2, band interpolation and search for valleys (12 atoms, 32 bands, 100 irreducible k-points): 4 s on 4 vCPUs (AMD EPYC).", "Together these used 2.9 vCPU-hours."]}}